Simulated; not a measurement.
{"formula": "Hf2Ti4Sn3N3", "space_group": "C2/c", "property": "Mössbauer parameters", "of": {"nucleus": "119Sn"}, "method": {"name": "r²SCAN", "program": "dft", "known_error": "In our tests its isomer shifts missed 27 measured ones by 0.12 mm/s on average, and its splittings were typically a quarter off, and too large for tin(II)."}, "notes": ["The parameters are for atoms at rest. Velocities are for the γ ray of 23.87 keV. The splitting has the sign of eQVzz, for the excited level's tabulated quadrupole moment Q of −132 mb (Stone, IAEA, INDC(NDS)-0833, 2021). A site's number counts its element's sites in the structure's order.", "The isomer shift is against CaSnO₃ or SnO₂, from the density at the nucleus by a straight line that is fitted to the measured shifts of 27 sites. How well it ranks similar crystals hasn't been tested.", "Spin–orbit coupling is left out, which can move the gradients at and beside Hf and Sn. In our tests it moved some heavy elements' by next to nothing, and Bi's in Bi₂Se₃ by over half."], "structure": {"cell": {"a": 9.518, "b": 5.498, "c": 14.243, "beta": 102.86}, "sites": [["Hf", "8f", 0.0552, 0.0843, 0.9125], ["Ti", "8f", 0.1102, 0.4195, 0.0802], ["Ti", "8f", 0.2217, 0.4154, 0.4196], ["Sn", "4e", 0, 0.5638, 0.25], ["Sn", "8f", 0.1764, 0.0931, 0.2497], ["N", "4c", 0.25, 0.25, 0], ["N", "8f", 0.0834, 0.2501, 0.5001]], "relaxed_in": "r²SCAN", "starting_structure": "a calculated one from the Open Quantum Materials Database"}, "values": {"sites": {"Sn1": {"isomer_shift_mm_per_s": 1.96, "quadrupole_splitting_mm_per_s": 2.09, "Vzz_1e21_V_per_m2": -25.2, "asymmetry": 0.01, "Vzz_axis": "at 37° to its shortest bond (to Ti)"}, "Sn2": {"isomer_shift_mm_per_s": 1.97, "quadrupole_splitting_mm_per_s": 2.08, "Vzz_1e21_V_per_m2": -25.1, "asymmetry": 0.01, "Vzz_axis": "at 37° to its shortest bond (to Ti)"}}, "mean_isomer_shift_mm_per_s": 1.96}, "ground_state": {"method": "r²SCAN", "program": "dft", "energy_above_hull_meV_per_atom": 50, "magnetic_order": "none"}, "notes_on_the_results": {"notes": ["By Löwdin's projections, Sn1's valence shell holds 1.39 s and 2.92 p electrons, of which the p orbital along the axis of Vzz holds 1.22 electrons, and the two across it 0.85 each on average; Sn2's valence shell holds 1.39 s and 2.92 p electrons, of which the p orbital along the axis of Vzz holds 1.23 electrons, and the two across it 0.85 each on average. These counts move charge from anions to cations, so they compare only between sites with like neighbours, and to about 0.03 electron. In our tests such counts followed large changes of a gradient, but not always those of about 10%. In a few test crystals an s electron was worth about +3.6 mm/s of shift, and a p electron −0.4."]}, "run_times": {"this_property": ["r²SCAN single point with electric field gradients, 2 runs (24 atoms): 33 s (576 k-points) and 53 s (243 k-points) on 16 vCPUs.", "r²SCAN single point (24 atoms, 243 k-points): 24 s on 16 vCPUs (AMD EPYC).", "Together these used 29 vCPU-minutes."]}}